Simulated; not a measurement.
{"formula": "CaSO4", "space_group": "P6_222", "property": "spin–orbit splittings at the band edges", "method": {"name": "r²SCAN with spin–orbit coupling", "program": "dft", "known_error": "In our tests on 11 semiconductors with no atom heavier than tellurium, r²SCAN's split-off energies were typically 5% under the measured ones (in Carrier and Wei, arXiv:cond-mat/0403409), while its gaps are usually too narrow, and its spin splittings have had only one test against measurement (Sakano et al., arXiv:1205.3005)."}, "notes": ["The bands, and so the gap, were made self-consistent with spin–orbit coupling, with no atom moved.", "The remaining notes are on the crystal's structure and ground state.", "A real form can lie above another if it is made at high pressure or temperature. DFT can also misrank two forms, as r²SCAN puts rutile above anatase, and hcp Co above bcc.", "The gap in r²SCAN is typically 20 to 30% too narrow, by our tests."], "values": {"r²SCAN_gap_without_the_coupling_eV": 6.54, "r²SCAN_gap_with_the_coupling_eV": 6.54, "valence_top_at": "Γ", "conduction_bottom_at": "Γ", "valence_spin_splitting_meV": 0, "valence_spin_splitting_coefficient_α_eV_Å": "under 0.05", "conduction_spin_splitting_meV": 0, "conduction_spin_splitting_coefficient_α_eV_Å": "under 0.05"}, "structure": {"cell": {"a": 6.987, "c": 6.28}, "sites": [["Ca", "3c", 0.5, 0, 0], ["S", "3d", 0.5, 0, 0.5], ["O", "12k", 0.1363, 0.4472, 0.3082]], "relaxed_in": "r²SCAN", "starting_structure": "a measured one from the Crystallography Open Database"}, "ground_state": {"method": "r²SCAN", "program": "dft", "energy_above_hull_meV_per_atom": 13, "magnetic_order": "none"}, "notes_on_the_results": {"notes": ["Without the coupling, neither edge is a threefold level that lies clear of the other bands, so no split-off energy is given.", "Spins at the valence edge: the band's two branches lie within 1 meV of each other. Near Γ they have no splitting that is linear in k, or one with a coefficient under 0.05 eV Å.", "Spins at the conduction edge: the band's two branches lie within 1 meV of each other. Near Γ they have no splitting that is linear in k, or one with a coefficient under 0.05 eV Å.", "The remaining notes are on the crystal's structure and ground state.", "The crystal lies 13 meV per atom above another structure of this formula, a measured one (COD 9017811) in space group Cmcm."]}, "run_times": {"this_property": ["r²SCAN+SOC single point with band energies (18 atoms, 4×4×4 k-mesh, with a search for the band edges over many further k-points): 38 s on 16 vCPUs (AMD EPYC)."]}}